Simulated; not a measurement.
{"formula": "TiRhAl", "space_group": "P6_3/mmc", "property": "orbital make-up of the electronic states", "method": {"name": "r²SCAN, with Löwdin's projections of the states", "program": "our DFT code", "known_error": "In our tests on 61 crystals, our DFT code and VASP agreed within 0.05 eV on a centre and 1 point on a share nine times in ten, but another choice of orbitals often changes a share by 10 to 60% of itself, and typically moves a centre by 0.1 eV, or by 0.3 for an early metal's d and 0.7 for a metal's p."}, "notes": ["Our DFT code projects the states on free atoms' orbitals, made orthogonal by Löwdin's method, and our own script averages over energy, so counts and shares are approximate.", "A shell's centre is the mean energy of the middle 80% of its filled states, over all its element's atoms, and its marks are the means around their 10% and 90% points. Its count includes its share of the bonds, so a formally empty shell has one too.", "Energies are from the Fermi level, and states are counted down to −12 eV, or −17 for Ti 3d and Al 3p. A shell may have gaps between its marks, so its centre is a mean and needn't be a level. Weight in a distant band can pull a mark far out, and the centre too.", "Densities of states are of both spins, and are converged to about 5%, except beside narrow peaks and in dips. Those at the Fermi level are averaged over about 0.1 eV, so beside a steep edge they take in its tail.", "The rest of the states lies in shells that aren't named, such as most elements' outer s, or in no orbital, as between the atoms. Most metals' empty p shells aren't projected on, so their neighbours' counts and shares take in part of that weight."], "caution": "The crystal's structure or ground state is in some doubt; see the notes after the results.", "structure": {"cell": {"a": 4.402, "c": 5.247}, "sites": [["Ti", "2a", 0, 0, 0], ["Rh", "2c", "1/3", "2/3", 0.25], ["Al", "2d", "1/3", "2/3", 0.75]], "relaxed_in": "r²SCAN", "starting_structure": "a calculated one from the Alexandria database"}, "values": {"filled_shells": {"Ti 3d": {"electrons_per_atom": 2.9, "centre_eV": -1.87, "lower_mark_eV": -4.7, "upper_mark_eV": -0.3}, "Rh 4d": {"electrons_per_atom": 8.4, "centre_eV": -3.01, "lower_mark_eV": -4.6, "upper_mark_eV": -1.2}, "Al 3p": {"electrons_per_atom": 2.3, "centre_eV": -3.22, "lower_mark_eV": -5.8, "upper_mark_eV": -0.6}}, "states_at_the_fermi_level_per_eV_per_atom": 0.42, "mean_states_per_eV_per_atom_in_ranges_from_the_fermi_level": {"−1.5 to 0 eV": 0.75, "−0.3 to 0 eV": 0.55, "0 to 0.3 eV": 0.52, "0 to 1.5 eV": 0.8}, "shares_at_the_fermi_level_percent": {"Ti 3d": 53, "Rh 4d": 26, "Al 3p": 16, "the rest": 6}, "states_at_the_fermi_level_per_eV_per_atom_of_its_element": {"Ti 3d": 0.67, "Rh 4d": 0.32, "Al 3p": 0.2}}, "ground_state": {"method": "r²SCAN", "program": "our DFT code", "energy_above_hull_meV_per_atom": 70, "magnetic_order": "antiferromagnetic"}, "notes_on_the_results": {"notes": ["Within 1.5 eV of the Fermi level the density of states, per eV and atom and averaged over about 0.1 eV, is highest (1.33) at +1.30 eV. Within 1.5 eV of the Fermi level it is lowest (0.42) at the Fermi level.", "The remaining notes are on the crystal's structure and ground state.", "DFT often gives a metal weak moments that the real one lacks, so this one's may not be real.", "In its magnetic order, a distortion shifts atoms by up to 0.02 Å, which is averaged out in the structure that is given."]}, "run_times": {"this_property": ["Our DFT code, r²SCAN single point with density of states (12 atoms, 9×9×9 k-mesh, 17×17×17 k-mesh for the density of states, spin-polarised): 2.7 min on 16 vCPUs (AMD EPYC)."]}}